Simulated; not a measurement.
{"formula": "TiOF2", "space_group": "P4/mmm", "property": "relaxed structure and formation energy", "method": {"name": "r²SCAN", "program": "dft", "known_error": "On oxides and halides in our tests, it missed measured formation enthalpies by 0.07 eV per atom and volumes by 1% on average. Its competing phases and elements may have used any of our builds. Put on one zero, their energies agreed within 0.13 meV per atom in nine of ten, but about one magnetic run in fifty ended in another state."}, "notes": ["A learned potential took the relaxation's first steps, and DFT finished it. No distortion of lower symmetry was looked for, except any that an order of spins or orbitals brings, so the crystal may be unstable against one.", "The hull is built from a list of measured and predicted phases of these elements, in the same method. Most of those were relaxed by a learned potential and then loosely by DFT, which in a few left the potential's cell as it was.", "In our tests the cohesive energies of 22 transition metals missed by 0.4 eV per atom on average, and a compound carries its elements' errors in proportion.", "The formation energy is relative to ω-Ti (lower in r²SCAN than its usual form), O₂ molecules and F₂ molecules.", "The relaxed crystal is itself among the listed phases, one from the Materials Project.", "The gap of a halide in r²SCAN is typically 25 to 35% too narrow, by our tests."], "structure": {"cell": {"a": 3.904, "c": 3.664}, "sites": [["Ti", "1a", 0, 0, 0], ["O", "1b", 0, 0, 0.5], ["F", "2f", 0, 0.5, 0]], "relaxed_in": "r²SCAN", "before_relaxation": {"source": "a calculated one from the Materials Project", "space_group": "P4/mmm", "cell": {"a": 3.947, "c": 3.698}, "sites": [["Ti", "1a", 0, 0, 0], ["O", "1b", 0, 0, 0.5], ["F", "2f", 0, 0.5, 0]]}}, "values": {"formation_energy_eV_per_atom": -3.456, "energy_above_hull_meV_per_atom": 109, "cohesive_energy_eV_per_atom": 5.78, "band_gap_eV": 2.58, "gap_is_direct": true, "least_direct_gap_eV": 2.58, "density_g_per_cm3": 3.03, "volume_Å3_per_atom": 13.96, "magnetic_order": "none", "dimensions_of_bonding": 3, "is_polar": false, "nearest_neighbours_Å": {"Ti–O": 1.83, "Ti–F": 1.95}, "neighbours": {"Ti": "2 O at 1.83 Å and 4 F at 1.95 Å [TiO₂F₄ octahedron]", "O": "2 Ti at 1.83 Å (180° apart)", "F": "2 Ti at 1.95 Å (180° apart)"}, "shortest_distances_of_other_pairs_Å": {"Ti–Ti": 3.66}, "lowest_mixture_of_other_formulas": [{"formula": "TiF4", "space_group": "Pnma", "share_of_atoms": 0.625, "formation_energy_eV_per_atom": -3.623, "structure_is_from": "the Materials Project"}, {"formula": "TiO2", "space_group": "I4_1/amd", "share_of_atoms": 0.375, "formation_energy_eV_per_atom": -3.326, "structure_is_from": "the Materials Project"}], "energy_above_that_mixture_meV_per_atom": 56}, "measured": ["Measured on TiOF2 (cubic, Pm-3m): band gap 2.97 eV (powder, UV-Vis diffuse reflectance).", "Measured on TiOF2 (cubic, Pm-3m): density 3.09 g/cm³ (X-ray diffraction)."], "notes_on_the_results": {"notes": ["Through its 2 O and 4 F, Ti shares corners with 6 Ti (Ti–O/F–Ti 180°).", "The crystal lies 109 meV per atom above another structure of this formula, one from our own calculations in space group P3_121. That structure has a formation energy of −3.565 eV per atom and 13.8 Å³ per atom, and is listed with 12 atoms in its primitive cell. On its own mesh of k-points, that structure's gap is 3.4 eV in r²SCAN.", "The TiO₂ in the mixture lies 14 meV per atom below its usual form, which is in space group P4_2/mnm (COD 9001681).", "No moments survive from a start with parallel spins.", "The band gap is direct, at Γ. The valence bands are as high at X, to within 0.01 eV."]}, "run_times": {"relaxation_and_ground_state": ["The learned potential PET-MAD, first guess at the structure, which DFT may not use (4 atoms): 8 s on 4 vCPUs (Intel Xeon).", "r²SCAN single point, 2 runs (4 atoms): 3 s (144 k-points, spin-polarised) and 3 s (640 k-points) on 4 vCPUs.", "r²SCAN relaxation (4 atoms, 144 k-points, 4 steps): 3 s on 4 vCPUs (Intel Xeon 6975P-C).", "r²SCAN single point with band energies, 2 runs (4 atoms, 144 k-points): 2 s (bands at 7 k-points) and 7 s (bands at 113 k-points) on 4 vCPUs.", "Together these used 1.7 vCPU-minutes."]}}